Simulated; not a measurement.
{"step": "SiN(CH3)2* + H* → HN(CH3)2* + Si*", "face": "δ-Ni₂Si(100)", "about": "Part of a network of reactions for the thermal atomic layer deposition of Ni2Si on itself. The slab was cut from the crystal at rev-vdW-DF2's lattice (a = 5.016, b = 3.715, c = 7.040 Å), and is 6.9 Å thick, with its lowest 44% of atoms held and Ni outermost. In rev-vdW-DF2 it had the lowest surface energy, by only 1 to 3%, of 57 endings of 9 low-index faces that aren't polar, each in its smallest cell, at chemical potentials midway between those of the film's equilibria with its two neighbouring solids. In rev-vdW-DF2's tests of this slab with Cl, CO and an adatom, a finer k-mesh than the energies' moved an energy of adsorption by up to 0.007 eV (0.5%), a wider cell (where the site was the same) by 0.009 eV (0.7%), and more held layers by 0.07 eV (5.0%), where the percentages are of those energies' mean size. The film is taken to be this form of the crystal, though it may grow in another, or be amorphous.", "method": "Plane-wave PAW DFT in our DFT code. rev-vdW-DF2 made the structures and vibrations, from starts that learned potentials proposed, and r²SCAN+rVV10, optB88-vdW and RPBE are single points on those structures. optB88-vdW is close kin to rev-vdW-DF2, so their agreement shows little, and RPBE has no dispersion, so it binds large fragments too weakly. A star marks what is adsorbed. Each fragment is alone in its cell on a clean face, where a film that grows is crowded and rough. Energies are electronic, with no zero-point energy unless they say so. The slab is Ni48Si24, with its lowest 32 atoms held, in a cell of 1.05 nm² by 25 Å, with a dipole correction. Its k-mesh is 2×2 shifted for structures and 3×3 for energies, which are extrapolated from a Gaussian smearing of 0.2 eV. Each energy had a search for lower electronic states. rev-vdW-DF2's also tested for a magnet, and the other methods have spin only where it found one. Wavenumbers are with the slab held still, so by the reduced mass the stretch of a bond to one of its atoms is too low, by up to about half where that atom is much the lighter. Reactants and products are each at their lowest found, and apart, from runs that aren't among those timed here. Atoms count as bonded within 1.22 times the sum of their covalent radii plus 0.1 Å, and hollows of different stacking aren't told apart.", "search": "The learned potential PET-MAD began 18 scans and 40 guesses with the bonds half made, and refined the lowest, which it also tried at 24 other places. Another learned potential climbed from 32 copies of the lowest tops. DFT tried 3 of the lowest paths, and a lower one may exist. Moves between sites and conformers are taken to be faster than the step. One calculator jumped between all these structures, which is the likely cause of any warning on its trajectory's energy.", "known_errors": ["Against 15 barriers of small molecules on Ru, Rh, Ir and NiAl, derived from measurements (three are those of functionals that match molecular beams, one of them RPBE), the mean absolute error was 0.41 eV (46% of the mean size) in rev-vdW-DF2, 0.50 (55%) in r²SCAN+rVV10, 0.35 (39%) in optB88-vdW and 0.16 (18%) in RPBE. On average rev-vdW-DF2 put the 7 from the gas 0.56 eV (77%) too low, the 5 splittings on the surface 0.29 eV (31%) too low and the 3 recombinations 0.28 eV (22%) too high. In rev-vdW-DF2, 29 differences between them of over 0.2 eV (0.87 on average) were 58% off, and 86% had the right sign. So rev-vdW-DF2 missed our pass mark (0.2 eV and 25%, with differences under 50% off and 85% right in sign). RPBE met it. Trends between faces are barely tested. No measured case had a halogen, a precursor or a large ligand, or was on Mo or a silicide.", "A random 162 steps were searched again on PET-MAD alone, about three times as hard and from another seed. In rev-vdW-DF2 its top was over 0.1 eV lower (about 14% of a typical barrier) in 24, and that much higher in 11. Only 10 of the lower ones were converged saddles that lead to the products, and those were at most 0.5 eV lower.", "As a test of the program alone, VASP made r²SCAN+rVV10 single points on the same structures for 1099 steps of smaller fragments without spin. Its barriers differed from our DFT code's by a mean 0.004 eV (0.6% of their mean size), and by at most 0.03."], "outcome": "The top is a saddle that was converged on DFT's forces, with a negative curvature along its mode. DFT relaxations from its two sides gave the structures before and after it. Those could stop at 0.05 eV/Å, so either may be a shelf and no true minimum.", "top_above_the_reactants_eV": {"r²SCAN+rVV10": 1.69, "optB88-vdW": 1.62, "RPBE": 1.76}, "reaction_energy_eV": {"rev-vdW-DF2": -0.23, "r²SCAN+rVV10": -0.13, "optB88-vdW": -0.27, "RPBE": -0.31, "range": "0.18 eV, 77% of their mean size (0.14 eV without RPBE)", "signs": "agree"}, "rates": {"about": "By transition-state theory, at kT/h over the highest in free energy of the top and the two sides, with no tunnelling, diffusion or count of equivalent paths. Where two fragments meet, a constant is per site, and is to be multiplied by both coverages. The adsorbate's atoms vibrate harmonically on a rigid slab, with imaginary modes and those under 50 cm⁻¹ raised to that, which understates the entropy of what is loosely bound.", "°C": [200, 300, 400], "forward": {"rev-vdW-DF2_zero_point_change_to_the_top_eV": -0.02, "rev-vdW-DF2_prefactor_over_the_top_at_300_°C_per_s": "3.4e+12", "log10_rate_constant_per_s": {"rev-vdW-DF2": [-4.0, -1.0, 1.0], "r²SCAN+rVV10": [-5.3, -2.1, 0.1], "optB88-vdW": [-4.6, -1.6, 0.6], "RPBE": [-6.1, -2.8, -0.5], "range": [2.1, 1.8, 1.5], "range_without_RPBE": [1.3, 1.1, 0.9]}}, "backward": {"rev-vdW-DF2_zero_point_change_to_the_top_eV": -0.19, "rev-vdW-DF2_prefactor_over_the_top_at_300_°C_per_s": "3.7e+12", "log10_rate_constant_per_s": {"rev-vdW-DF2": [-4.6, -1.5, 0.6], "r²SCAN+rVV10": [-4.8, -1.7, 0.5], "optB88-vdW": [-5.6, -2.4, -0.1], "RPBE": [-7.5, -4.0, -1.4], "range": [2.9, 2.5, 2.0], "range_without_RPBE": [1.0, 0.9, 0.7]}}}, "in_rev-vdW-DF2": {"apart": {"SiN(CH3)2*": "Si to 3 Ni and 1 Si", "H*": "H to 2 Ni", "HN(CH3)2*": "N to 1 Ni", "Si*": "Si to 4 Ni and 1 Si"}, "along_the_path": {"before": {"eV_against_the_top_on_the_structures_mesh": -1.07, "parting_N5–Si10_Å": 1.83, "forming_N5–H11_Å": 2.57, "bonded": "N to 1 Ni; Si to 3 Ni and 2 Si; H to 2 Ni"}, "top": {"eV_against_the_top_on_the_structures_mesh": 0.0, "parting_N5–Si10_Å": 2.0, "forming_N5–H11_Å": 1.39, "bonded": "N to 1 Ni; Si to 3 Ni and 2 Si; H to 1 Ni"}, "after": {"eV_against_the_top_on_the_structures_mesh": -1.55, "parting_N5–Si10_Å": 3.35, "forming_N5–H11_Å": 1.03, "bonded": "N to 1 Ni; Si to 4 Ni and 1 Si"}}, "at_the_top": {"bonds_to_the_slab_Å": {"N5–Ni(s)": [2.1], "Si10–Ni(s)": [2.4, 2.41, 2.59], "Si10–Si(s)": [2.56, 2.91]}, "own_bonds_Å": {"C1–N5": 1.48, "N5–C6": 1.49, "N5–Si10": 2.0}, "bader_charge_e": 0.28, "bader_charges_e": {"C1": 0.29, "N5": -1.15, "C6": 0.28, "Si10": 0.57}, "work_function_eV": {"clean": 4.95, "with_it": 3.99}, "d_band_centre_of_the_bonded_atoms_when_clean_eV": -1.52, "largest_move_of_a_slab_atom_Å": 0.33, "wavenumbers_cm-1": "1066i 61 80 118 167 186 199 217 236 287 298 406 489 752 861 1000 1075 1118 1129 1197 1382 1406 1423 1426 1441 1442 1700 2926 2930 3000 3004 3016 3041", "structure_Å": "C1 0.00 0.00 2.90; H2 -0.56 0.05 3.85; H3 -0.20 -0.96 2.41; H4 1.08 0.08 3.11; N5 -0.42 1.12 2.02; C6 -0.35 2.42 2.74; H7 -0.61 3.23 2.04; H8 0.67 2.59 3.12; H9 -1.07 2.42 3.57; Si10 -2.19 0.84 1.13; H11 0.67 1.37 1.20; Ni(s) -0.06 0.69 0.01; Ni(s) -2.09 1.12 -1.45; Si(s) -4.35 1.46 -0.71; Si(s) -1.69 -1.03 -0.55; Ni(s) -2.74 2.91 0.05"}}, "notes_on_the_results": {"doubts": ["Si* moves an atom of the slab by 0.76 Å, so it doesn't simply lie on the face as that was cut."]}, "run_times": ["a search for a fragment's poses with the learned potential PET-MAD (82 atoms): 638 s on 16 vCPUs (Intel Xeon).", "a search for a step's saddles with the learned potential PET-MAD (83 atoms): 2,959 s on 16 vCPUs (Intel Xeon).", "rev-vdW-DF2 search for a saddle and its ends in our DFT code, with the learned potential PET-MAD choosing the steps, 2 runs (83 atoms): 545 to 1,024 s each on 16 vCPUs (AMD EPYC).", "rev-vdW-DF2 relaxation of a slab in our DFT code (72 atoms): 23 s on 16 vCPUs (AMD EPYC).", "rev-vdW-DF2 single point on a slab in our DFT code, with a search for lower electronic states, 3 runs (72 to 83 atoms): 17 to 397 s each on 16 vCPUs (AMD EPYC, Intel Xeon).", "r²SCAN+rVV10 single point on a slab in our DFT code, with a search for lower electronic states, 2 runs (72 to 83 atoms): 100 to 180 s each on 16 vCPUs (AMD EPYC).", "optB88-vdW single point on a slab in our DFT code, with a search for lower electronic states, 2 runs (72 to 83 atoms): 37 to 50 s each on 16 vCPUs (AMD EPYC).", "RPBE single point on a slab in our DFT code, with a search for lower electronic states, 2 runs (72 to 83 atoms): 30 to 84 s each on 16 vCPUs (AMD EPYC, Intel Xeon).", "searches for saddles and their ends with a learned potential, and not DFT (83 atoms): 6 s on one shared H100.", "rev-vdW-DF2 force constants of an adsorbate by finite differences in our DFT code, 2 runs (83 atoms): 710 to 834 s each on 16 vCPUs (AMD EPYC, Intel Xeon)."]}